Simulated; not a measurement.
{"formula": "As2S3O12", "space_group": "P2_1/c", "property": "Bader charges", "method": {"name": "r²SCAN+rVV10, with Bader's analysis of the density", "program": "our DFT code", "known_error": "In our tests on over 100 crystals, our DFT code's and VASP's mean charges of an element differed by 0.01 e in the median, and by about 0.3 e at most, in perchlorates, where our DFT code's match a calculation with all the electrons."}, "notes": ["Sites are numbered by element in the order of the structure's list, and are given only where an element's atoms differ by 0.05 e or more.", "A Bader charge is not an oxidation state: in a salt it's usually smaller, and in an alloy it also counts how the atoms share the space.", "Our own script averages the atoms' charges, and gives any maximum of the density on a bond between two like atoms of a non-metal or metalloid to those atoms.", "The remaining notes are on the crystal's structure and ground state.", "The gap in r²SCAN+rVV10 is typically 20 to 30% too narrow, by our tests."], "values": {"mean_charges_e": {"As": 1.94, "S": 4.0, "O": -1.32}, "charges_of_unlike_sites_e": {"O1": -1.27, "O2": -1.39, "O3": -1.28, "O4": -1.36, "O5": -1.38, "O6": -1.35, "O7": -1.29, "O8": -1.3, "O9": -1.27, "O10": -1.38, "O11": -1.37, "O12": -1.26}, "mean_basin_volumes_Å3": {"As": 15.2, "S": 3.7, "O": 15.6}}, "structure": {"cell": {"a": 9.371, "b": 5.201, "c": 19.01, "beta": 89.76}, "sites": [["As", "4e", 0.1251, 0.1803, 0.3686], ["As", "4e", 0.3718, 0.2517, 0.1288], ["S", "4e", 0.1424, 0.5805, 0.6842], ["S", "4e", 0.1969, 0.0501, 0.5139], ["S", "4e", 0.4209, 0.1448, 0.8489], ["O", "4e", -0.0004, 0.5552, 0.6424], ["O", "4e", 0.1081, 0.0531, 0.5761], ["O", "4e", 0.1417, 0.2371, 0.9635], ["O", "4e", 0.156, 0.6676, 0.2125], ["O", "4e", 0.1511, 0.1382, 0.2303], ["O", "4e", 0.2174, 0.6831, 0.9761], ["O", "4e", 0.2624, 0.0709, 0.8454], ["O", "4e", 0.253, 0.5414, 0.6241], ["O", "4e", 0.3449, 0.1633, 0.5359], ["O", "4e", 0.4282, 0.1001, 0.3789], ["O", "4e", 0.4912, 0.095, 0.7833], ["O", "4e", 0.4793, 0.5521, 0.4037]], "relaxed_in": "r²SCAN+rVV10", "starting_structure": "a measured one from the Crystallography Open Database"}, "ground_state": {"method": "r²SCAN+rVV10", "program": "our DFT code", "energy_above_hull_meV_per_atom": 0, "magnetic_order": "none"}, "run_times": {"this_property": ["Our DFT code, r²SCAN+rVV10 single point with Bader charges (68 atoms, 40 k-points): 85 s on 16 vCPUs (AMD EPYC)."]}}